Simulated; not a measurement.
{"formula": "Lu2MnSe4", "space_group": "Fd-3m", "property": "band gap and magnetic moments under pressure", "method": {"name": "r²SCAN+rVV10, from cells of slightly less and more volume with the shape and atoms relaxed, at 0 K", "program": "dft", "known_error": "In our tests of r²SCAN on nine mostly stiff crystals without moments, the gap's dE/d ln V was on average 1.0 eV from the measured one and its dE/dP 7 meV per GPa, though a soft crystal's error per GPa can be many times that, and those tests say nothing of a magnet's slopes."}, "notes": ["The remaining notes are on the crystal's structure and ground state.", "Without a U, the gap in r²SCAN+rVV10 of a compound with moments on an open d shell can be several times too narrow.", "r²SCAN+rVV10 can choose the wrong magnetic order, or give one to a crystal that really has none."], "structure": {"origin_choice": 2, "cell": {"a": 11.35}, "sites": [["Lu", "16c", 0, 0, 0], ["Mn", "8b", 0.375, 0.375, 0.375], ["Se", "32e", 0.2457, 0.2457, 0.2457]], "relaxed_in": "r²SCAN+rVV10", "starting_structure": "a calculated one from the Materials Project"}, "values": {"gap_slope_with_pressure_meV_per_GPa": -43.9, "gap_slope_with_log_volume_eV": 2.76, "least_direct_gap_slope_with_log_volume_eV": 2.76, "log_moment_slope_with_log_volume": 0.07, "hydrostatic_bulk_modulus_GPa": 62.8}, "ground_state": {"method": "r²SCAN+rVV10", "program": "dft", "energy_above_hull_meV_per_atom": 9, "band_gap_eV": 1.6, "magnetic_order": "antiferromagnetic"}, "notes_on_the_results": {"notes": ["With 2% less and more volume (steps of 0.02 in ln V), and the shape and atoms relaxed, in the same magnetic order, the pressure changes by +1.31 and −1.20 GPa, which is a bulk modulus of 62.8 GPa.", "The r²SCAN+rVV10 gap changes by −57 meV when squeezed and by +53 meV when stretched, so dE/d ln V is 2.76 eV and dE/dP is −43.9 meV per GPa.", "The gap stays direct, so the least direct gap has nearly the same slope.", "The integral of the spin density's size, which is 0.71 μB per atom, changes by −0.15% when squeezed and by +0.14% when stretched, so d ln m/d ln V is 0.07."]}, "run_times": {"this_property": ["r²SCAN+rVV10 relaxation in a fixed cell, 8 runs (28 atoms, 64 k-points, spin-polarised): from 43 s (1 step) to 1.7 min (3 steps) on 16 vCPUs (AMD EPYC), summing to 9.7 min.", "r²SCAN+rVV10 single point with band energies, 3 runs (28 atoms, 64 k-points, spin-polarised): from 72 s (bands at 33 k-points) to 88 s (bands at 42 k-points) on 16 vCPUs (AMD EPYC), summing to 4.1 min.", "Together these used 3.7 vCPU-hours."]}}